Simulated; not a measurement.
{"formula": "Zr2N2S", "space_group": "P-3m1", "property": "relaxed structure and formation energy", "method": {"name": "r²SCAN", "program": "dft", "known_error": "On compounds other than oxides and halides in our tests, it missed measured formation enthalpies by 0.06 eV per atom and volumes by 1.6% on average. Its competing phases and elements may have used any of our builds. Put on one zero, their energies agreed within 0.13 meV per atom in nine of ten, but about one magnetic run in fifty ended in another state."}, "notes": ["A learned potential took the relaxation's first steps, and DFT finished it. No distortion of lower symmetry was looked for, except any that an order of spins or orbitals brings, so the crystal may be unstable against one.", "The hull is built from a list of measured and predicted phases of these elements, in the same method. Most of those were relaxed by a learned potential and then loosely by DFT, which in a few left the potential's cell as it was.", "In our tests the cohesive energies of 22 transition metals missed by 0.4 eV per atom on average, and a compound carries its elements' errors in proportion.", "The formation energy is relative to ω-Zr (lower in r²SCAN than its usual form), N₂ molecules and orthorhombic S₈.", "A real form can lie above another if it is made at high pressure or temperature. DFT can also misrank two forms, as r²SCAN puts rutile above anatase, and hcp Co above bcc."], "structure": {"cell": {"a": 3.618, "c": 6.439}, "sites": [["Zr", "2d", "1/3", "2/3", 0.296], ["N", "2d", "1/3", "2/3", 0.6342], ["S", "1a", 0, 0, 0]], "relaxed_in": "r²SCAN", "before_relaxation": {"source": "a measured one from the Crystallography Open Database", "space_group": "P-3m1", "cell": {"a": 3.605, "c": 6.412}, "sites": [["Zr", "2d", "1/3", "2/3", 0.2793], ["N", "2d", "1/3", "2/3", 0.6287], ["S", "1a", 0, 0, 0]]}}, "values": {"formation_energy_eV_per_atom": -1.972, "energy_above_hull_meV_per_atom": 11, "cohesive_energy_eV_per_atom": 6.75, "band_gap_eV": 0.89, "gap_is_direct": false, "least_direct_gap_eV": 1.96, "density_g_per_cm3": 5.52, "volume_Å3_per_atom": 14.6, "magnetic_order": "none", "dimensions_of_bonding": 3, "is_polar": false, "nearest_neighbours_Å": {"Zr–N": 2.14, "Zr–S": 2.83}, "neighbours": {"Zr": "4 N (3 at 2.14 and 1 at 2.18 Å) and 3 S at 2.83 Å", "N": "4 Zr (3 at 2.14 and 1 at 2.18 Å)", "S": "6 Zr at 2.83 Å"}, "shortest_distances_of_other_pairs_Å": {"Zr–Zr": 3.36}, "lowest_mixture_of_other_formulas": [{"formula": "Zr3N4", "space_group": "Pnma", "share_of_atoms": 0.7, "formation_energy_eV_per_atom": -1.806, "structure_is_from": "the Materials Project"}, {"formula": "ZrS2", "space_group": "P-3m1", "share_of_atoms": 0.3, "formation_energy_eV_per_atom": -1.793, "structure_is_from": "the Materials Project"}], "energy_above_that_mixture_meV_per_atom": -170}, "measured": ["Measured at an unlisted temperature: a = 3.605 Å and c = 6.412 Å (Stoltz et al., Journal of the American Chemical Society 125, 4285, 2003; COD 4124522). The relaxed volume is 1.1% larger. In the measured cell, the relaxed fractional coordinates put every atom within 0.11 Å of its measured place.", "Measured on Zr2SN2 (P63/mmc): optical gap 2.9 eV (film, nanostructure, 99 nm, ellipsometry).", "Measured: volume 14.43 Å³/atom (diffraction)."], "notes_on_the_results": {"notes": ["Through its 4 N and 3 S, Zr shares edges with 12 Zr, and corners with 3 Zr.", "The crystal lies 11 meV per atom above another structure of this formula, a measured one (COD 4124514) in space group P6_3/mmc. That structure has a formation energy of −1.983 eV per atom and 14.6 Å³ per atom, and is listed with 10 atoms in its primitive cell. On its own mesh of k-points, that structure's gap is 1.1 eV in r²SCAN.", "The relaxed crystal is itself among the listed phases, one from the Materials Project, and the Materials Project or the COD lists a sample in its space group.", "No moments survive from a start with parallel spins.", "The band gap is indirect, from Γ to K. The least direct gap lies at K.", "At its size, the gap in r²SCAN is typically 20 to 40% too narrow, by our tests, and can be under half the real one."]}, "run_times": {"relaxation_and_ground_state": ["r²SCAN single point, 2 runs (5 atoms): 5 s (600 k-points) and 7 s (196 k-points, spin-polarised) on 4 vCPUs (AMD EPYC).", "r²SCAN relaxation (5 atoms, 196 k-points, 5 steps): 5 s on 4 vCPUs (AMD EPYC).", "r²SCAN single point with band energies, 2 runs (5 atoms, 196 k-points): 5 s (bands at 7 k-points) and 6 s (bands at 118 k-points) on 4 vCPUs (AMD EPYC).", "Together these used 1.9 vCPU-minutes."]}}